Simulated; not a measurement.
{"formula": "K2PuPd3H12", "space_group": "R-3m", "property": "band gap", "method": {"name": "HSE06, without phonons or spin–orbit coupling", "program": "dft", "known_error": "In our tests HSE06 closed several narrow gaps, of up to 0.3 eV, and an optical one of 0.75 eV. A zero can also be false where the real crystal has a lower symmetry."}, "notes": ["The remaining notes are on the crystal's structure and ground state.", "A partly filled 5f shell has several states in r²SCAN, and a calculation can end in one that is up to 0.1 eV per atom above the lowest, with another gap and another ranking of the magnetic orders. In our tests, r²SCAN's volumes for metals with moments on plutonium ran from 6% too small to 10% too large.", "The ground state's moments on plutonium are the spins alone, without the orbital moments that spin–orbit coupling brings. The real moments on plutonium, and their order, may be quite different, and in many such metals they vanish.", "DFT can miss strong correlation in the 5f bands of plutonium, so the real states at the Fermi level may be quite different.", "r²SCAN can give a metal moments that are too large, or that the real one lacks, and can choose the wrong order."], "caution": "Some of these results are doubtful; see the notes after them.", "structure": {"cell": {"a": 6.997, "c": 14.681}, "sites": [["K", "6c", 0, 0, 0.39], ["Pu", "3a", 0, 0, 0], ["Pd", "9d", 0.5, 0, 0.5], ["H", "18h", 0.1165, 0.8835, 0.1538], ["H", "18h", 0.1557, 0.8443, 0.721]], "relaxed_in": "r²SCAN", "starting_structure": "a calculated one from the Alexandria database"}, "values": {"band_gap_eV": 0.0}, "ground_state": {"method": "r²SCAN", "program": "dft", "energy_above_hull_meV_per_atom": 45, "band_gap_eV": 0.0, "band_gap_with_spin_orbit_eV": 0.0, "magnetic_order": "ferromagnetic", "kind_of_order_is_decided_in_this_method": false}, "notes_on_the_results": {"notes": ["Neither spin has a gap at the Fermi level in HSE06.", "HSE06's state is the lower of two that were found with the d or f orbitals filled differently, by 4 meV per atom.", "The remaining notes are on the crystal's structure and ground state.", "The magnetic order is undecided, since an order that lay near or below parallel spins in rougher runs has no final run on this structure.", "A distortion to a lower symmetry strains the crystal by up to 0.6% and shifts atoms by up to 0.04 Å, which is averaged out in the structure that is given."]}, "run_times": {"this_property": ["HSE06 single point with band energies, 2 runs (18 atoms, 75 k-points, bands at 13 k-points, spin-polarised): 7.3 to 20 min each on 16 vCPUs (Intel Xeon).", "PBEsol+U single point, 4 runs (18 atoms, 16 k-points, spin-polarised): 11 to 91 s each on 4 vCPUs (Intel Xeon), summing to 2.4 min.", "PBEsol+U search for the lowest filling of the orbitals (18 atoms, 16 k-points, spin-polarised, light settings): 3.4 min on 4 vCPUs (Intel Xeon).", "Together these used 7.7 vCPU-hours."]}}